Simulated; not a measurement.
{"formula": "Li2SrTa2O7", "space_group": "Cmcm", "property": "lattice thermal conductivity", "of": {"temperature_K": 600}, "method": {"name": "the phonons' Boltzmann equation with three-phonon, four-phonon and isotope scattering, and wave-like tunnelling between branches, on forces from r²SCAN", "program": "The DFT code, phono3py 4.13 and FourPhonon 1.3, with our own scripts for the force constants", "known_error": "In our tests near 300 K, some in PBEsol, crystals that were too anharmonic for this method or had imaginary modes came out at 0.3 to 4 times the measured value."}, "notes": ["The crystal is taken as perfectly ordered, and any mixing of its elements on one kind of site, as in a solid solution, would usually lower the conductivity, and greatly if their masses differ widely.", "An element's sites are numbered in the order in which the structure lists them.", "Wavevectors q are in the reciprocal axes of the conventional cell.", "The values leave out spin–orbit coupling.", "The remaining notes are on the crystal's structure and ground state.", "The gap in r²SCAN is typically 20 to 30% too narrow, by our tests."], "caution": "Some of these results are doubtful; see the notes after them.", "structure": {"cell": {"a": 18.1, "b": 5.586, "c": 5.576}, "sites": [["Li", "8e", 0.24, 0, 0], ["Sr", "4c", 0, 0.2449, 0.25], ["Ta", "8g", 0.1155, 0.7463, 0.25], ["O", "4c", 0, 0.7911, 0.25], ["O", "8e", 0.115, 0, 0], ["O", "8e", 0.4044, 0, 0], ["O", "8g", 0.2182, 0.7202, 0.25]], "relaxed_in": "r²SCAN", "starting_structure": "a calculated one from the Materials Project"}, "values": {"conductivity_W_per_m_K": null}, "ground_state": {"method": "r²SCAN", "program": "dft", "energy_above_hull_meV_per_atom": 0, "magnetic_order": "none"}, "notes_on_the_results": {"notes": ["The conductivity isn't settled, since at 600 K the calculated widths of its phonons are on average 9.6% of their frequencies, and we trust this perturbation theory only up to 8%. Without four-phonon scattering, whose calculated rates are unsure once they are so high, the mean width would be 5.9%. The fitted force constants give no imaginary phonon.", "The solution itself came to 2.57 W/(m K), as a mean over directions. That and the figures below may be far off, and count as no values. In our tests, crystals that were too anharmonic mostly came out at 0.4 to 0.9 times their measured conductivities, but CuI at 4 times. The force constants were fitted to the forces in 58 randomly displaced supercells, with Born charges found by perturbation theory with r²SCAN.", "By direction, the solution came to 1.41 W/(m K) along a, 3.16 along b and 3.13 along c.", "The heat capacity is 3.27 MJ/(m³ K). In displacements as large as classical thermal motion's, the cubic forces are 21% of the harmonic ones. The strongest bonds set that figure, which says little of a loosely held atom. Over all the modes, most of which carry little heat, the phonons' widths are on average 9.6% of their frequencies, and would be 5.9% without four-phonon scattering. Four-phonon collisions make 21% of the scattering of those that carry the heat.", "Half of the heat is carried by phonons below 79 cm⁻¹, and nine tenths below 389, in a spectrum that reaches 921. Half is carried by free paths of over 4.6 nm, in modes that hold 1.4% of the heat capacity. Half is carried by phonons that are faster than 2.8 km/s, and half by those that live longer than 1.7 ps. These medians follow whichever modes still carry the heat, so more scattering can raise them. Those figures are of the mean over directions. In the worst one, half of the heat is carried by modes that hold 0.03% of the heat capacity, and the carriers' velocities have a median component that way of 2.8 km/s, and their lifetimes a median of 7.4 ps. In the best, those are 0.94%, 2.4 km/s and 1.6 ps.", "By frequency, in steps of 100 cm⁻¹ from zero, the shares of the heat are 63, 16, 6, 5, 2, 2 and 2%, with 4% above 700. By branch, counted from the lowest at each wavevector, the first 6 carry 21, 21, 13, 5, 2 and 3%, and the other 66 together 35%.", "These are the 8 modes with the largest shares of the heat on this mesh of 294 wavevectors, each with its number of equivalent wavevectors, its frequency, speed and lifetime, and their joint share: branch 2 at q = (1/3, 0, 0), ×2, 21 cm⁻¹, 3.2 km/s, 43 ps, 3.6%; branch 1 at q = (0, 1/7, 0), ×2, 30 cm⁻¹, 3.5 km/s, 18 ps, 3.0%; branch 1 at q = (0, 0, 1/7), ×2, 30 cm⁻¹, 3.5 km/s, 16 ps, 2.6%; branch 3 at q = (0, 1/7, 0), ×2, 58 cm⁻¹, 6.5 km/s, 4.6 ps, 2.6%; branch 3 at q = (0, 0, 1/7), ×2, 57 cm⁻¹, 6.3 km/s, 4.0 ps, 2.2%; branch 3 at q = (1/3, 1/7, 0), ×4, 63 cm⁻¹, 5.3 km/s, 3.4 ps, 2.0%; branch 2 at q = (0, 1/7, 1/7), ×4, 42 cm⁻¹, 3.4 km/s, 7.9 ps, 1.9%; branch 1 at q = (1/3, 0, 0), ×2, 19 cm⁻¹, 2.8 km/s, 28 ps, 1.9%. The modes nearest Γ also stand for the longer waves that the mesh misses, so their shares, and those of the lowest frequencies, depend on the mesh. The four-phonon rates are sampled at random, so the lifetime and share of a mode that is scattered mostly that way can be far off.", "It would be 19% higher without four-phonon scattering, the same with one isotope of each element, and the same by relaxation times, which treat every collision as resisting the flow. Tunnelling between modes gives 39% of it, or 1.0 W/(m K), which is left out of the shares of the heat above. Our own correction for the longest sound waves, which phono3py's mesh samples poorly, gives 8% of the conductivity. In grains of 100 nm, whose walls scatter every phonon, it is 2.37 W/(m K), or 92% as much. That includes 1.0 W/(m K) of tunnelling, which was calculated again with the walls' scattering added to the modes' widths. Of the heat in those grains, tunnelling aside, half is carried below 88 cm⁻¹ and nine tenths below 413, and the lowest three branches carry 49%. With tunnelling, the conductivity within such a grain is 1.24 W/(m K) along a, 2.94 along b and 2.93 along c. Tunnelling isn't calculated again for the mean values without four-phonon scattering and with one isotope of each element, but is held at 1.0 W/(m K).", "By the fitted force constants, the lowest optical mode at Γ is 72 cm⁻¹, moving the atoms mostly along c, with 83% of its kinetic energy on Ta and 16% on O (14% on O2); and the lowest mode of the waves that double the cell, at the zone-boundary point q = (1, 0, 0), is 38 cm⁻¹, moving the atoms mostly along c, with 69% of its kinetic energy on Ta and 22% on Sr. Under 40 cm⁻¹ the fit can be off by tens of cm⁻¹, and can hide a weak instability. A mode can be low because its atoms are heavy, so these shares needn't show which atom is held most loosely.", "At 600 K its phonons are strongly damped. Heat then also shifts their frequencies, which is left out, and can change the value by a third or more.", "A separate calculation of its harmonic spectrum, by frozen waves, found no imaginary mode at its own wavevectors."]}, "run_times": {"this_property": ["Drawing of randomly displaced supercells: 3 s on 4 vCPUs (AMD EPYC).", "r²SCAN single point, 54 runs: from 6 s (120 atoms, 2 k-points) to 31 s (120 atoms, 2×2×2 k-mesh) on 16 vCPUs (AMD EPYC), summing to 12 min.", "r²SCAN single point, 8 runs (72 atoms, 4 k-points): 22 to 24 s each on 4 vCPUs (AMD EPYC), summing to 3.1 min.", "r²SCAN DFPT permittivity and Born charges with their ground state (24 atoms, 75 k-points, further k-points of its own for the field's response): 20 s on 16 vCPUs (AMD EPYC).", "phono3py and FourPhonon, phonon Boltzmann transport with three-phonon scattering and randomly sampled four-phonon processes, after a fit of force constants to given forces (24 atoms, 294 three-phonon q-points): 12 min on 16 vCPUs (AMD EPYC).", "Together these used 6.7 vCPU-hours."]}}